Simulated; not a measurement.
{"formula": "AgAuIn2S4", "space_group": "I-42m", "property": "orbital make-up of the electronic states", "method": {"name": "r²SCAN+rVV10, with Löwdin's projections of the states", "program": "our DFT code", "known_error": "In our tests on 61 crystals, our DFT code and VASP agreed within 0.05 eV on a centre and 1 point on a share nine times in ten, but another choice of orbitals often changes a share by 10 to 60% of itself, and typically moves a centre by 0.1 eV, or by 0.3 for an early metal's d and 0.7 for a metal's p."}, "notes": ["Our DFT code projects the states on free atoms' orbitals, made orthogonal by Löwdin's method, and our own script averages over energy, so counts and shares are approximate.", "A shell's centre is the mean energy of the middle 80% of its filled states, over all its element's atoms, and its marks are the means around their 10% and 90% points. Its count includes its share of the bonds, so a formally empty shell has one too.", "Energies are from the valence-band top, and states are counted down to −12 eV, or −17 for In 5s, In 5p and S 3p. A shell may have gaps between its marks, so its centre is a mean and needn't be a level. Weight in a distant band can pull a mark far out, and the centre too.", "The shares of the highest filled and the lowest empty state are means over any states that are degenerate with them. Those within 0.3 eV can differ, since a flatter band nearby can outweigh that state.", "These states are calculated without spin–orbit coupling, which would split Au 5d and In 5p, and could mix or swap the make-up of the band edges.", "The remaining notes are on the crystal's structure and ground state.", "The ground state's two gaps alone don't show whether spin–orbit coupling has inverted the bands.", "r²SCAN+rVV10 puts Cu's and Ag's filled d levels too high, so such a compound's gap is typically 0.6 to 1.1 eV too narrow, and can close."], "caution": "Some of these results are doubtful; see the notes after them.", "structure": {"cell": {"a": 5.677, "c": 11.906}, "sites": [["Ag", "2a", 0, 0, 0], ["Au", "2b", 0, 0, 0.5], ["In", "4d", 0, 0.5, 0.25], ["S", "8i", 0.2477, 0.2477, 0.3729]], "relaxed_in": "r²SCAN+rVV10", "starting_structure": "a calculated one from the Alexandria database"}, "values": {"filled_shells": {"Ag 4d": {"electrons_per_atom": 9.8, "centre_eV": -3.36, "lower_mark_eV": -4.7, "upper_mark_eV": -1.6}, "Au 5d": {"electrons_per_atom": 9.7, "centre_eV": -3.06, "lower_mark_eV": -4.8, "upper_mark_eV": -0.9}, "In 5s": {"electrons_per_atom": 1.0, "centre_eV": -7.07, "lower_mark_eV": -13.7, "upper_mark_eV": -3.3}, "In 5p": {"electrons_per_atom": 1.5, "centre_eV": null, "lower_mark_eV": null, "upper_mark_eV": -2.0}, "S 3p": {"electrons_per_atom": 4.7, "centre_eV": -3.62, "lower_mark_eV": -6.0, "upper_mark_eV": -0.9}}, "shares_within_0.3_eV_of_the_valence_band_top_percent": {"S 3p": 61, "Au 5d": 23, "Ag 4d": 11, "In 5p": 1, "the rest": 3}, "shares_within_0.3_eV_of_the_conduction_band_bottom_percent": {"In 5s": 28, "S 3p": 19, "Au 5d": 4, "Ag 4d": 2, "the rest": 47}, "shares_of_the_highest_filled_state_percent": {"S 3p": 64, "Au 5d": 21, "Ag 4d": 12, "the rest": 2}, "shares_of_the_lowest_empty_state_percent": {"In 5s": 33, "S 3p": 7, "Au 5d": 2, "the rest": 59}}, "ground_state": {"method": "r²SCAN+rVV10", "program": "our DFT code", "energy_above_hull_meV_per_atom": 94, "magnetic_order": "none"}, "notes_on_the_results": {"notes": ["Part of In 5p lies far down, among the s bands, which pull its lower mark down to −13.5 eV, and can pull its centre too, which comes out at −6.41 eV, so neither is given as a value.", "At the conduction-band bottom the band is so light that few k-points lie near it, so the shares within 0.3 eV of it may be off by 10 points.", "The rest of the states lies in shells that aren't named, such as most elements' outer s, or in no orbital, as between the atoms. At the conduction-band bottom it is so large that the named shells are a poor description. Most metals' empty p shells aren't projected on, so their neighbours' counts and shares take in part of that weight."]}, "run_times": {"this_property": ["Our DFT code, r²SCAN+rVV10 single point with density of states (8 atoms, 6×6×6 k-mesh, 11×11×11 k-mesh for the density of states): 20 s on 16 vCPUs (AMD EPYC)."]}}